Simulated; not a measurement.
{"material": "amorphous Ge₅Te₅₉Se₃₆", "family": "selector and phase-change alloys", "design": {"base": "Te", "second": "Se", "second_percent": 36, "third": "Ge", "third_percent": 5, "fourth": null, "fourth_percent": 0}, "nominal_atomic_percent": {"Ge": 5.0, "Se": 36.0, "Te": 59.0}, "method": "One cell of this glass. A learned potential (a NEP) made a melt of about 100 atoms at 1400 K. The DFT code then cooled it on r²SCAN+rVV10's own forces, from 1200 to 300 K at 14 K/ps under 0.3 GPa, at Γ, with large-core PAW datasets, a cutoff of 300 eV, a smearing of 0.15 eV, steps of 10 fs and a loose convergence of the electrons. It then relaxed the atoms and the volume at 0 K, with its usual datasets. One cell's values scatter about the glass's. The load was chosen to bring six trial glasses near their measured densities when a learned potential cooled them. So fast a quench leaves more disorder than a real glass has, and the composition may really crystallise or unmix. The DFT code calculated the cells in r²SCAN+rVV10 at Γ, without spin. A cell counts as relaxed if no force is over 0.15 eV/Å. A learned potential proposes how the ions follow a strain or a field, and directions in which it slides are pinned. That can leave one cell's modulus a fifth too high. The moduli are Voigt's averages, an upper bound. Neighbours are counted within 0.4 Å of the sum of their covalent radii but not across four-membered rings, and their means are over the atoms. The mean bond length averages each kind of bond's median. The formation energy is from the elements' crystals, in the same build and at the same cutoff but on their own k-meshes, with no correction. The electrons' responses are plain r²SCAN's. ε∞ and the Born charges are by perturbation theory, on a shifted 2×2×2 mesh. The spectrum is the DFT code's, of independent electrons on a 2×2×2 mesh, with the empty bands raised by HSE06's shift. Tauc's line is fitted where α is 100,000 to 400,000 per cm. The index is at 1550 nm, from that spectrum alone. The index leaves out the defects' absorption, below the Tauc gap or under 0.25 eV in r²SCAN. From that cut up to the foot of the range of Tauc's fit, or to 0.2 eV above the cut if that is higher, ε₂ is capped by a curve of Tauc's form, (1 − cut/E)², which is scaled to meet the spectrum there, so that ε₂ falls to zero with no step. That shape is a choice. The cut, and the share of ε₂ that the cap keeps, are the whole glass's. A nearly gapless cell's index can be a fifth from the others'. In plain r²SCAN this cell's gap is 0.88 eV at Γ, but 0.77 eV on the spectrum's mesh, so a gap at Γ overstates its band gap.", "check_against_measurements": "None of these values has been checked against measurements.", "atoms_in_the_cell": {"Ge": 5, "Se": 36, "Te": 59}, "density_g_per_cm3": 5.097, "youngs_modulus_gpa": null, "mean_coordination": 2.14, "mean_bond_length_angstrom": 2.607, "formation_energy_ev_per_atom": 0.057, "static_dielectric_constant": 16.947, "refractive_index": 3.403, "tauc_gap_ev": 1.042, "bulk_modulus_gpa": null, "shear_modulus_gpa": null, "electronic_dielectric_constant": 11.196, "hse06_gap_between_levels_at_gamma_ev": 1.291, "failures": [], "structure_relaxed_by_dft": {"cubic_cell_side_angstrom": 15.179, "positions_angstrom": {"Ge": [[12.839, 13.011, 6.457], [0.141, 10.763, 7.559], [3.559, 1.772, 10.891], [3.078, 8.762, 4.185], [7.09, 2.084, 10.095]], "Se": [[12.411, 6.408, 8.97], [0.291, 9.207, 13.861], [6.096, 12.33, 3.371], [13.437, 1.613, 13.072], [3.413, 1.447, 2.445], [9.048, 2.225, 1.625], [2.732, 10.701, 2.79], [1.925, 14.295, 12.22], [11.976, 5.625, 1.838], [4.98, 2.998, 9.458], [1.07, 7.443, 4.648], [3.501, 14.612, 10.376], [8.313, 4.13, 10.315], [0.584, 4.597, 10.234], [6.631, 8.284, 2.645], [11.378, 13.523, 4.785], [13.253, 10.667, 6.387], [7.746, 0.799, 8.172], [14.728, 4.907, 12.348], [7.897, 9.568, 13.855], [3.603, 6.133, 9.579], [11.247, 11.269, 0.489], [5.913, 6.924, 9.514], [8.28, 7.698, 4.242], [9.859, 1.081, 3.526], [4.35, 13.825, 0.1], [0.507, 8.445, 8.121], [4.906, 0.842, 4.237], [12.1, 13.712, 8.666], [5.6, 3.789, 1.919], [9.591, 15.024, 11.221], [14.892, 2.625, 1.518], [3.731, 9.566, 6.305], [5.836, 4.119, 13.219], [6.614, 12.572, 11.112], [7.042, 11.174, 0.268]], "Te": [[1.075, 2.113, 10.195], [9.997, 9.344, 1.545], [3.583, 3.977, 5.684], [5.354, 0.011, 7.764], [0.599, 8.537, 11.424], [9.558, 7.29, 12.125], [8.564, 11.894, 4.066], [2.378, 14.436, 1.758], [11.187, 4.773, 4.569], [3.932, 9.931, 0.648], [8.661, 12.746, 7.167], [0.067, 14.141, 6.159], [0.92, 5.374, 3.174], [14.212, 6.478, 1.255], [8.848, 5.929, 14.393], [10.052, 6.907, 8.146], [14.042, 9.175, 2.252], [12.119, 2.203, 4.087], [9.071, 12.673, 10.306], [14.59, 13.213, 14.856], [7.273, 0.587, 12.231], [10.179, 13.515, 1.263], [11.779, 8.939, 3.641], [2.154, 10.586, 10.486], [4.594, 6.873, 3.265], [14.918, 0.08, 3.593], [13.823, 7.13, 6.962], [8.028, 13.372, 14.699], [4.881, 5.368, 0.044], [8.456, 9.82, 5.892], [6.024, 10.236, 10.182], [13.255, 2.621, 8.413], [6.653, 6.898, 7.072], [1.548, 2.249, 14.972], [7.183, 4.239, 6.563], [12.114, 7.995, 12.981], [9.81, 9.458, 9.494], [2.157, 7.951, 15.114], [12.625, 14.38, 13.336], [8.008, 4.342, 2.598], [2.154, 11.655, 6.09], [4.597, 1.862, 13.327], [13.482, 13.219, 2.26], [1.871, 1.816, 6.242], [11.331, 0.831, 7.686], [12.673, 3.021, 15.086], [5.778, 8.9, 12.642], [6.596, 14.766, 2.792], [3.063, 12.451, 13.577], [2.728, 6.12, 7.218], [14.73, 3.298, 6.132], [1.622, 4.78, 13.875], [10.571, 3.399, 11.21], [12.373, 10.446, 9.7], [9.9, 3.974, 7.043], [0.117, 12.313, 9.692], [5.969, 12.466, 7.313], [12.171, 10.666, 12.466], [9.845, 3.343, 13.857]]}}, "notes_on_the_results": {"why_null": "Values of youngs_modulus_gpa, bulk_modulus_gpa and shear_modulus_gpa that aren't known to be sound are left out."}, "run_times": ["melt and quench on a learned NEP in LAMMPS, and an anneal on PET-MAD-S 1.6, of which only 4 hot melts are used here, 6 runs (100 atoms): 860 to 2,429 s each on 4 vCPUs (AMD EPYC).", "r²SCAN+rVV10 dynamics in the DFT code, for one of a quench's four stages, 16 runs (100 atoms): 196 to 267 s each on one H100.", "r²SCAN+rVV10 relaxation, 4 runs (100 atoms): 208 to 329 s each on 8 vCPUs (Intel Xeon).", "r²SCAN optical spectrum and HSE06 levels in the DFT code, 4 runs (100 atoms): 187 to 538 s each on 16 vCPUs (AMD EPYC, Intel Xeon).", "r²SCAN+rVV10 elastic constants in the DFT code, with the ions' moves proposed by the learned potential PET-MAD-S 1.6, 4 runs (100 atoms): 261 to 480 s each on 16 vCPUs (AMD EPYC, Intel Xeon).", "r²SCAN response to a field in the DFT code, 3 runs (100 atoms): 23 to 26 s each on one H100.", "r²SCAN+rVV10 force constants in the DFT code, along moves proposed by the learned potential PET-MAD-S 1.6, 3 runs (100 atoms): 168 to 284 s each on 16 vCPUs (AMD EPYC, Intel Xeon)."]}